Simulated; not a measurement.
{"formula": "CrPt", "space_group": "P4/mmm", "property": "altermagnetism and spin splitting", "method": {"name": "r²SCAN", "program": "dft", "known_error": "Its classing of a given order agreed with a second analysis for all 137 antiferromagnets in our tests, so it is as sure as the calculated order and structure."}, "notes": ["In the calculated order, spins are opposed in all of the Cr–Cr pairs at 2.74 Å and in none at 3.81 Å. The real crystal's pattern can be another.", "The values leave out spin–orbit coupling.", "The remaining notes are on the crystal's structure and ground state.", "r²SCAN can give a metal moments that are too large, or that the real one lacks, and can choose the wrong order.", "r²SCAN's large moments on Cr made several metals' volumes over 5% too large in our tests."], "caution": "The crystal's structure or ground state is in some doubt; see the notes after the results.", "structure": {"cell": {"a": 2.739, "c": 3.808}, "sites": [["Cr", "1a", 0, 0, 0], ["Pt", "1d", 0.5, 0.5, 0.5]], "relaxed_in": "r²SCAN", "starting_structure": "a calculated one from the Materials Project"}, "values": {"is_altermagnet": false, "largest_spin_moment_within_a_sphere_μB": 3.06}, "measured": ["Measured on CrPt (CuAu (L1_0) type, P4/mmm): ordered moment 2.24 μB (for Cr, 298 K, neutron diffraction)."], "ground_state": {"method": "r²SCAN", "program": "dft", "energy_above_hull_meV_per_atom": 0, "magnetic_order": "antiferromagnetic"}, "notes_on_the_results": {"notes": ["It isn't an altermagnet, since a translation takes one spin's atoms to the other's, which makes the two spins' bands the same at every k-point. None of the orders that were searched is one.", "The remaining notes are on the crystal's structure and ground state.", "Learned potentials relaxed some other structures of this formula and put them higher, and DFT didn't calculate them, so one may still be lower."]}}